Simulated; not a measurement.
{"formula": "Tl2MgBr8", "space_group": "C2/c", "property": "electric field gradients and quadrupole couplings", "method": {"name": "r²SCAN+rVV10", "program": "dft", "known_error": "In our tests on 74 crystals, 83 quadrupole couplings of various elements lay typically 10% from the measured ones, and within 25% four times in five, though small ones can be far off."}, "notes": ["The gradients are for atoms at rest. Vzz is the tensor's principal value of largest size. A coupling is the size of eQVzz/h, for the isotope's tabulated quadrupole moment Q (Stone, IAEA, INDC(NDS)-0833, 2021). A site's number counts its element's sites in the structure's order.", "Spin–orbit coupling is left out, which can move the gradients at and beside Tl. In our tests it moved some heavy elements' by next to nothing, and Bi's in Bi₂Se₃ by over half.", "We haven't compared a gradient at Tl with measurement, so the known error doesn't cover it.", "The remaining notes are on the crystal's structure and ground state.", "The gap of a halide in r²SCAN+rVV10 is typically 25 to 35% too narrow, by our tests."], "caution": "Some of these results are doubtful; see the notes after them.", "values": {"sites": {"Tl": {"Vzz_1e21_V_per_m2": -15.9, "asymmetry": 0.91}, "Mg": {"Vzz_1e21_V_per_m2": -0.31, "asymmetry": 0.24, "isotope": "25Mg", "quadrupole_coupling_size_MHz": 1.48, "highest_NQR_line_MHz": 0.44}, "Br1": {"Vzz_1e21_V_per_m2": 35.0, "asymmetry": 0.57, "Vzz_axis": "towards a neighbouring Tl", "isotope": "79Br", "quadrupole_coupling_size_MHz": 261, "highest_NQR_line_MHz": 138}, "Br2": {"Vzz_1e21_V_per_m2": 40.9, "asymmetry": 0.35, "Vzz_axis": "along c (towards a neighbouring Tl)", "isotope": "79Br", "quadrupole_coupling_size_MHz": 305, "highest_NQR_line_MHz": 156}, "Br3": {"Vzz_1e21_V_per_m2": 35.6, "asymmetry": 0.58, "Vzz_axis": "towards a neighbouring Tl", "isotope": "79Br", "quadrupole_coupling_size_MHz": 266, "highest_NQR_line_MHz": 140}, "Br4": {"Vzz_1e21_V_per_m2": 56.6, "asymmetry": 0.02, "Vzz_axis": "towards a neighbouring Tl", "isotope": "79Br", "quadrupole_coupling_size_MHz": 423, "highest_NQR_line_MHz": 211}}}, "structure": {"cell": {"a": 18.749, "b": 8.054, "c": 13.051, "beta": 133.57}, "sites": [["Tl", "8f", 0.0922, 0.2643, 0.0406], ["Mg", "4e", 0, 0.0195, 0.25], ["Br", "8f", 0.0837, 0.2147, 0.7144], ["Br", "8f", 0.0885, 0.2733, 0.2374], ["Br", "8f", 0.1595, -0.0137, 0.027], ["Br", "8f", 0.1773, 0.5274, 0.0662]], "relaxed_in": "r²SCAN+rVV10", "starting_structure": "a calculated one from the Alexandria database"}, "ground_state": {"method": "r²SCAN+rVV10", "program": "dft", "energy_above_hull_meV_per_atom": 43, "magnetic_order": "none"}, "notes_on_the_results": {"notes": ["By Löwdin's projections, Br2's p orbital along the axis of Vzz holds 1.56 electrons, and the two across it 1.91 each on average; Br3's p orbital along the axis of Vzz holds 1.58 electrons, and the two across it 1.91 each on average; Br4's p orbital along the axis of Vzz holds 1.45 electrons, and the two across it 1.92 each on average. These counts move charge from anions to cations, so they compare only between sites with like neighbours, and to about 0.03 electron. In our tests such counts followed large changes of a gradient, but not always those of about 10%.", "Where the asymmetry is near 1, Vzz's sign and axis say little."]}, "run_times": {"this_property": ["r²SCAN+rVV10 single point with electric field gradients (22 atoms, 60 k-points): 18 s on 16 vCPUs (Intel Xeon).", "r²SCAN+rVV10 single point (22 atoms, 60 k-points): 18 s on 16 vCPUs (Intel Xeon).", "Together these used 9.6 vCPU-minutes."]}}